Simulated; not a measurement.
{"formula": "Sr2PtIrO6", "space_group": "C2/m", "property": "core-level binding energy in X-ray photoemission", "of": {"line": "O 1s"}, "method": {"name": "HSE06 without the valence electrons' spin–orbit coupling, with a core electron taken out of one atom in a supercell of 60 atoms, and the valence electrons relaxed (ΔSCF)", "program": "dft", "known_error": "In our tests without moments, this calculation in HSE06 missed 25 measured lines of B to Ti by 0.45 eV on average, mostly on the low side."}, "notes": ["The spins were started in the crystal's antiferromagnetic order. The calculated moment on O, if it is real, would split the line into a multiplet. The hole's spin is lined up with it in the cheaper way, and only that one energy is given. Whether the hole leaves its atom in the same spin state isn't checked.", "Counted from the valence band's top, an energy tells as much of that top as of the atom's charge, and a spectrum that is counted from the Fermi level would lie higher.", "The sites of O are numbered as the structure lists them, and a value without a site is the mean over its atoms.", "The energies are the calculation's own, with no measured line to set their scale. In the supercell, the DFT code's search for a lower state of the electrons was off. Satellites, vibrations and surfaces are left out.", "The remaining notes are on the crystal's structure and ground state.", "The ground state's two gaps alone don't show whether spin–orbit coupling has inverted the bands.", "With spin–orbit coupling a gap in r²SCAN is usually too narrow, unless the bands are inverted, so it needn't be nearer the real one than the gap without.", "The magnetic orders were compared without spin–orbit coupling, which is strong on Ir, and can change which is lowest.", "r²SCAN can choose the wrong magnetic order, or give one to a crystal that really has none."], "caution": "The crystal's structure or ground state is in some doubt; see the notes after the results.", "structure": {"cell": {"a": 10.709, "b": 5.384, "c": 4.956, "beta": 108.01}, "sites": [["Sr", "4i", 0.2282, 0, 0.713], ["Pt", "2a", 0, 0, 0], ["Ir", "2d", 0, 0.5, 0.5], ["O", "4i", 0.3302, 0, 0.2305], ["O", "8j", 0.0747, 0.2473, 0.3046]], "relaxed_in": "r²SCAN", "starting_structure": "a calculated one from the Alexandria database"}, "values": {"binding_energy_from_the_valence_band_top_eV": 527.44, "binding_energy_from_the_valence_band_top_by_site_eV": {"O1": 526.96, "O2": 527.68}, "counted_from": "the valence band's top"}, "ground_state": {"method": "r²SCAN", "program": "dft", "energy_above_hull_meV_per_atom": 35, "magnetic_order": "antiferromagnetic"}, "notes_on_the_results": {"notes": ["The same calculation in plain r²SCAN gives a mean of 528.72 eV. Part of that difference is the core's own, and alike in all of the element's crystals.", "The hole leaves the supercell charged. The DFT code adds 0.08 eV for its periodic images, with the electrons' permittivity of 9.7 to 47.1 that it gives in PBEsol+U.", "The energies include +0.10 eV, by which a finer search of the k-points moves their zero in the ground state's own functional.", "The remaining notes are on the crystal's structure and ground state.", "Without a U, the gap in r²SCAN of a compound with moments on an open d shell can be several times too narrow."]}, "run_times": {"this_property": ["HSE06 single point (20 atoms, 36 k-points, spin-polarised): 66 s on 16 vCPUs (AMD EPYC).", "PBEsol+U DFPT permittivity and Born charges with their ground state (20 atoms, 120 k-points, 676-point k-mesh for the density and further k-points of its own for the field's response, spin-polarised): 8.1 min on 32 vCPUs (Intel Xeon).", "pydefect, image-charge correction: 2 s on 4 vCPUs (AMD EPYC).", "HSE06 ΔSCF core-level binding energy from a ground state and a core-hole run, 2 runs (60 atoms, 12 k-points, spin-polarised): 32 to 85 min each on 32 vCPUs (Intel Xeon).", "r²SCAN single point (20 atoms, 36 k-points, spin-polarised): 19 s on 4 vCPUs (AMD EPYC).", "r²SCAN ΔSCF core-level binding energy from a ground state and a core-hole run, 2 runs (60 atoms, 12 k-points, spin-polarised): 2.0 to 2.1 min each on 16 vCPUs (AMD EPYC).", "Together these used 68 vCPU-hours."]}}